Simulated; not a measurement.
{"formula": "BaCaB2O5", "space_group": "P2_1/c", "property": "electric field gradients and quadrupole couplings", "method": {"name": "r²SCAN", "program": "dft", "known_error": "In our tests on 74 crystals, 83 quadrupole couplings of various elements lay typically 10% from the measured ones, and within 25% four times in five, though small ones can be far off."}, "notes": ["The gradients are for atoms at rest. Vzz is the tensor's principal value of largest size. A coupling is the size of eQVzz/h, for the isotope's tabulated quadrupole moment Q (Stone, IAEA, INDC(NDS)-0833, 2021). A site's number counts its element's sites in the structure's order.", "The remaining notes are on the crystal's structure and ground state.", "The gap in r²SCAN is typically 20 to 30% too narrow, by our tests."], "values": {"sites": {"Ba1": {"Vzz_1e21_V_per_m2": -14.7, "asymmetry": 0.3, "isotope": "137Ba", "quadrupole_coupling_size_MHz": 83.6, "highest_NQR_line_MHz": 42.4}, "Ba2": {"Vzz_1e21_V_per_m2": -9.1, "asymmetry": 0.79, "isotope": "137Ba", "quadrupole_coupling_size_MHz": 51.9, "highest_NQR_line_MHz": 28.5}, "Ca1": {"Vzz_1e21_V_per_m2": 1.14, "asymmetry": 0.73, "isotope": "43Ca", "quadrupole_coupling_size_MHz": 1.12, "highest_NQR_line_MHz": 0.227}, "Ca2": {"Vzz_1e21_V_per_m2": -1.25, "asymmetry": 0.76, "isotope": "43Ca", "quadrupole_coupling_size_MHz": 1.23, "highest_NQR_line_MHz": 0.248}, "B1": {"Vzz_1e21_V_per_m2": 2.6, "asymmetry": 0.51, "Vzz_axis": "at 90° to its shortest bond (to O)", "isotope": "11B", "quadrupole_coupling_size_MHz": 2.55, "highest_NQR_line_MHz": 1.33}, "B2": {"Vzz_1e21_V_per_m2": 2.67, "asymmetry": 0.61, "Vzz_axis": "at 89° to its shortest bond (to O)", "isotope": "11B", "quadrupole_coupling_size_MHz": 2.62, "highest_NQR_line_MHz": 1.39}, "B3": {"Vzz_1e21_V_per_m2": 2.69, "asymmetry": 0.56, "Vzz_axis": "at 89° to its shortest bond (to O)", "isotope": "11B", "quadrupole_coupling_size_MHz": 2.64, "highest_NQR_line_MHz": 1.39}, "B4": {"Vzz_1e21_V_per_m2": 2.59, "asymmetry": 0.54, "Vzz_axis": "at 89° to its shortest bond (to O)", "isotope": "11B", "quadrupole_coupling_size_MHz": 2.54, "highest_NQR_line_MHz": 1.33}, "O1": {"Vzz_1e21_V_per_m2": 7.93, "asymmetry": 0.46, "isotope": "17O", "quadrupole_coupling_size_MHz": 4.91, "highest_NQR_line_MHz": 1.42}, "O2": {"Vzz_1e21_V_per_m2": -5.57, "asymmetry": 0.52, "isotope": "17O", "quadrupole_coupling_size_MHz": 3.45, "highest_NQR_line_MHz": 0.988}, "O3": {"Vzz_1e21_V_per_m2": -5.81, "asymmetry": 0.59, "isotope": "17O", "quadrupole_coupling_size_MHz": 3.6, "highest_NQR_line_MHz": 1.02}, "O4": {"Vzz_1e21_V_per_m2": -6.55, "asymmetry": 0.51, "isotope": "17O", "quadrupole_coupling_size_MHz": 4.05, "highest_NQR_line_MHz": 1.16}, "O5": {"Vzz_1e21_V_per_m2": -6.42, "asymmetry": 0.44, "isotope": "17O", "quadrupole_coupling_size_MHz": 3.97, "highest_NQR_line_MHz": 1.15}, "O6": {"Vzz_1e21_V_per_m2": -6.55, "asymmetry": 0.45, "isotope": "17O", "quadrupole_coupling_size_MHz": 4.06, "highest_NQR_line_MHz": 1.17}, "O7": {"Vzz_1e21_V_per_m2": -6.51, "asymmetry": 0.48, "isotope": "17O", "quadrupole_coupling_size_MHz": 4.03, "highest_NQR_line_MHz": 1.16}, "O8": {"Vzz_1e21_V_per_m2": -5.39, "asymmetry": 0.71, "isotope": "17O", "quadrupole_coupling_size_MHz": 3.33, "highest_NQR_line_MHz": 0.926}, "O9": {"Vzz_1e21_V_per_m2": -5.51, "asymmetry": 0.51, "isotope": "17O", "quadrupole_coupling_size_MHz": 3.41, "highest_NQR_line_MHz": 0.978}, "O10": {"Vzz_1e21_V_per_m2": 7.96, "asymmetry": 0.49, "isotope": "17O", "quadrupole_coupling_size_MHz": 4.92, "highest_NQR_line_MHz": 1.42}}}, "structure": {"cell": {"a": 6.564, "b": 20.587, "c": 8.223, "beta": 117.02}, "sites": [["Ba", "4e", 0.0077, 0.2212, 0.2684], ["Ba", "4e", 0.4778, 0.0313, 0.2383], ["Ca", "4e", 0.011, 0.5853, 0.7682], ["Ca", "4e", 0.4954, 0.1635, 0.7484], ["B", "4e", 0.1346, 0.5585, 0.4253], ["B", "4e", 0.1453, 0.0652, 0.4075], ["B", "4e", 0.3472, 0.6911, 0.0847], ["B", "4e", 0.3715, 0.1877, 0.0827], ["O", "4e", 0.0481, 0.0908, 0.2228], ["O", "4e", 0.1614, 0.1072, 0.5393], ["O", "4e", 0.2171, 0.5851, 0.5943], ["O", "4e", 0.2191, 0.5031, 0.389], ["O", "4e", 0.2291, 0.0042, 0.4314], ["O", "4e", 0.273, 0.7471, 0.5762], ["O", "4e", 0.2813, 0.2438, 0.1077], ["O", "4e", 0.2913, 0.1548, 0.9225], ["O", "4e", 0.3225, 0.6546, 0.9403], ["O", "4e", 0.4412, 0.6599, 0.2614]], "relaxed_in": "r²SCAN", "starting_structure": "a calculated one from the Materials Project"}, "ground_state": {"method": "r²SCAN", "program": "dft", "energy_above_hull_meV_per_atom": 2, "magnetic_order": "none"}, "notes_on_the_results": {"notes": ["By Löwdin's projections, B1's p orbital along the axis of Vzz holds 0.55 electrons, and the two across it 0.64 each on average; B2's p orbital along the axis of Vzz holds 0.54 electrons, and the two across it 0.64 each on average; B3's p orbital along the axis of Vzz holds 0.54 electrons, and the two across it 0.64 each on average. These counts move charge from anions to cations, so they compare only between sites with like neighbours, and to about 0.03 electron. In our tests an imbalance of under 0.2 electron followed the gradient poorly."]}, "run_times": {"this_property": ["r²SCAN single point with electric field gradients (72 atoms, 40 k-points): 41 s on 16 vCPUs (AMD EPYC).", "r²SCAN single point (72 atoms, 40 k-points): 68 s on 16 vCPUs (AMD EPYC).", "Together these used 29 vCPU-minutes."]}}